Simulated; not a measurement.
{"material": "amorphous Hf₅₀Ba₂₄Si₁₈La₈ oxynitride with 42% N", "nominal_atomic_percent": {"Ba": 9.91, "Hf": 20.65, "La": 3.3, "N": 24.66, "O": 34.05, "Si": 7.43}, "how_its_cells_were_made": "The learned potential PET-MAD-S 1.6 cooled 6 melts of about 100 atoms (starting temperature 4300 to 4500 K) at 95 to 99 K/ps, with its pressure corrected to DFT's, to 45% of their starting temperature, and then to 300 K in a few ps. VASP, in r²SCAN+rVV10 without spin, then relaxed each glass's atoms and volume at 0 K. Springs kept the hot anions from pairing. So fast a quench leaves more disorder than a real glass has, and the composition may really crystallise or unmix.", "cell": "Number 5 of 6. One cell's values scatter about the glass's.", "atoms_in_the_cell": {"Ba": 10, "Hf": 21, "La": 3, "N": 25, "O": 35, "Si": 8}, "structure": {"method": "A learned potential's quench, last relaxed in r²SCAN+rVV10 by our DFT code.", "cubic_cell_side_angstrom": 11.667, "positions_angstrom": {"Ba": [[10.59, 2.18, 1.41], [0.37, 7.18, 5.18], [7.08, 2.84, 8.21], [2.41, 9.82, 3.81], [0.75, 4.08, 8.46], [5.09, 10.05, 10.46], [6.31, 9.37, 4.73], [9.41, 4.37, 5.87], [7.95, 10.73, 7.76], [11.46, 0.63, 5.76]], "Hf": [[8.1, 4.51, 11.47], [5.41, 1.02, 2.41], [0.08, 7.65, 8.7], [1.61, 4.32, 1.01], [3.15, 1.43, 7.47], [1.72, 9.71, 0.07], [1.42, 1.02, 10.67], [3.03, 7.17, 7.63], [10.32, 1.41, 9.3], [9.86, 9.52, 3.87], [2.05, 4.13, 5.16], [7.96, 0.86, 4.37], [5.45, 2.77, 5.13], [7.84, 6.78, 3.03], [8.91, 6.85, 8.85], [2.37, 1.5, 2.48], [10.32, 9.85, 10.43], [1.84, 10.13, 8.59], [7.63, 0.83, 11.05], [5.83, 6.16, 9.6], [4.28, 6.57, 4.76]], "La": [[4.4, 2.95, 11.16], [11.03, 7.07, 1.27], [4.45, 7.21, 1.38]], "N": [[1.91, 2.23, 0.65], [9.78, 8.74, 8.83], [2.91, 11.12, 6.96], [7.04, 7.68, 10.27], [0.59, 8.97, 10.21], [9.21, 11.54, 10.02], [4.35, 4.5, 4.26], [3.64, 9.01, 8.49], [9.29, 2.34, 3.84], [9.24, 8.75, 0.25], [2.04, 3.59, 3.07], [1.14, 8.52, 7.35], [4.81, 6.04, 7.78], [0.17, 11.39, 0.17], [9.82, 10.82, 2.17], [2.6, 5.96, 5.93], [7.78, 6.34, 1.1], [7.45, 5.74, 8.04], [9.33, 6.13, 10.72], [0.54, 9.28, 1.86], [6.27, 4.42, 10.62], [2.57, 11.01, 10.38], [1.75, 6.4, 9.09], [9.79, 7.46, 3.56], [6.65, 2.43, 3.44]], "O": [[4.05, 6.57, 10.62], [3.52, 9.08, 0.67], [11.53, 9.91, 4.75], [7.88, 9.05, 2.6], [6.29, 6.84, 5.66], [7.08, 1.45, 5.98], [0.67, 0.34, 2.8], [6.42, 4.28, 6.14], [3.14, 7.36, 3.38], [5.83, 7.23, 3.24], [0.19, 4.55, 5.36], [8.71, 2.58, 10.55], [1.85, 2.52, 6.44], [5.62, 10.3, 7.04], [11.59, 2.5, 10.34], [5.96, 1.39, 0.5], [4.28, 2.72, 1.92], [0.32, 0.25, 8.75], [8.04, 4.86, 3.66], [3.91, 8.62, 5.85], [3.63, 0.0, 2.11], [10.55, 6.12, 7.87], [9.85, 2.1, 7.55], [4.03, 1.6, 4.18], [8.28, 3.41, 1.47], [6.58, 11.42, 3.35], [11.41, 4.72, 1.32], [3.61, 5.01, 1.51], [2.82, 2.03, 9.34], [8.77, 10.73, 5.14], [6.47, 0.62, 9.55], [7.48, 10.83, 0.58], [4.77, 2.3, 7.03], [1.68, 6.5, 0.28], [2.45, 4.44, 10.74]], "Si": [[8.07, 3.31, 3.1], [8.55, 9.9, 1.37], [2.48, 6.08, 10.56], [6.23, 5.75, 6.86], [8.23, 7.36, 11.46], [4.09, 9.81, 7.06], [3.72, 4.0, 2.8], [11.52, 10.84, 1.77]]}}, "density": {"method": "The volume that VASP's r²SCAN+rVV10 gave after the learned potential's quench.", "known_error": "It was 4% from the measured density (root mean square) in 45 oxide glasses and dense films.", "g_per_cm3": 6.98}, "thermal_conductivity": {"method": "Calculated by the harmonic theory of Allen and Feldman, in r²SCAN+rVV10 without spin, by our plane-wave PAW DFT code. That relaxed the cell's atoms again at its volume, to 0.003 eV/Å, and found its force constants by perturbation theory, at 500 eV and Γ. They were interpolated to 4×4×4 wavevectors, with the long-ranged forces of the Born charges. A mode's diffusivity sums its couplings to the others by the heat flux, and we gave that sum's delta function a Gaussian's standard deviation of 1 meV, which is four spacings of the lower half of the modes. The modes have Bose–Einstein statistics, and the structure is frozen at every temperature. Anharmonicity, the long free paths of sound waves, any electrons' heat and a film's interfaces are left out.", "known_error": "It usually reads low, and it failed its check on films. For about 55 bulk oxide glasses at room temperature, it gave a median 0.8 of the measured value, and 0.65 to 1.1 for eight in ten. About a quarter of those were measured as diffusivities, which we multiplied by our own heat capacities. For 19 oxide and nitride films the median was 0.8 too, but that range was 0.5 to 1.6, and it predicted the changes between one laboratory's films no better than assuming none. In–Zn and In–Ga–Zn oxides read 0.45 to 0.75, and no oxide of Hf or Zr could be checked. Other temperatures are nearly unchecked, and the cold values can be much lower still, as Si₃N₄'s was at 100 K.", "at_300_k_w_per_m_k": 0.54, "along_x_y_and_z_at_300_k_w_per_m_k": [0.542, 0.549, 0.529], "by_temperature_w_per_m_k": {"100 K": 0.32, "150 K": 0.404, "200 K": 0.465, "250 K": 0.508, "300 K": 0.54, "400 K": 0.58, "500 K": 0.603, "600 K": 0.617}}, "dielectric_response": {"method": "Perturbation theory in r²SCAN+rVV10 by our DFT code, on a shifted 2×2×2 mesh, with the ions' part from the harmonic modes at Γ. One soft mode can dominate that part in a cell.", "known_error": "These weren't themselves checked against measurements. In 356 oxide cells both constants were a median 2% above those of a method in VASP, whose static constant erred by about 25% against measured oxides. That one was 1.6 to 1.8 times too high for five of nine films with much La or Zr, and only 0.4 to 0.6 of the four highest measured constants, those of Nb₂O₅, SrTa₂O₆, LaLuO₃ and a bismuth borate.", "electronic_dielectric_constant": 4.42, "static_dielectric_constant": 18.5, "mean_born_charges_e": {"Ba": 2.84, "Hf": 4.24, "La": 4.17, "N": -2.83, "O": -2.39, "Si": 3.07}}, "run_times": ["r²SCAN+rVV10 relaxation, perturbation theory with a field and Allen–Feldman sums in our DFT code (102 atoms): 938 s on 16 vCPUs (AMD EPYC)."]}